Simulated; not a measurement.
{"formula": "Rb6NpO6", "space_group": "R-3", "property": "Bader charges", "method": {"name": "r²SCAN+U (U = 1 eV on Np), with Bader's analysis of the density", "program": "our DFT code", "known_error": "In our tests on over 100 crystals, our DFT code's and VASP's mean charges of an element differed by 0.01 e in the median, and by about 0.3 e at most, in perchlorates, where our DFT code's match a calculation with all the electrons."}, "notes": ["A Bader charge is not an oxidation state: in a salt it's usually smaller, and in an alloy it also counts how the atoms share the space.", "Our own script averages the atoms' charges, and gives any maximum of the density on a bond between two like atoms of a non-metal or metalloid to those atoms.", "The values leave out spin–orbit coupling.", "The remaining notes are on the crystal's structure and ground state.", "The ground state's moments on neptunium are the spins alone, without the orbital moments that spin–orbit coupling brings. The real moments on neptunium, and their order, may be quite different, or they may vanish.", "With spin–orbit coupling a gap in r²SCAN+U is usually too narrow, so it needn't be nearer the real one than the gap without.", "r²SCAN+U can choose the wrong magnetic order, or give one to a crystal that really has none."], "caution": "The crystal's structure or ground state is in some doubt; see the notes after the results.", "values": {"mean_charges_e": {"Rb": 0.81, "Np": 2.74, "O": -1.27}, "mean_basin_volumes_Å3": {"Rb": 26.6, "Np": 14.4, "O": 17.0}}, "structure": {"cell": {"a": 10.47, "c": 8.865}, "sites": [["Rb", "18f", 0.0473, 0.2549, 0.6666], ["Np", "3a", 0, 0, 0], ["O", "18f", 0.0346, 0.1787, 0.1367]], "relaxed_in": "r²SCAN+U (U = 1 eV on Np)", "starting_structure": "a guess, made by putting other elements into another crystal's structure, and relaxing or resizing it with learned potentials"}, "ground_state": {"method": "r²SCAN+U", "program": "our DFT code", "energy_above_hull_meV_per_atom": 0, "magnetic_order": "ferromagnetic", "kind_of_order_is_decided_in_this_method": false}, "notes_on_the_results": {"notes": ["The remaining notes are on the crystal's structure and ground state.", "The magnetic order is undecided, since the lowest states are too close to rank with confidence."]}, "run_times": {"this_property": ["Our DFT code, r²SCAN+U single point with Bader charges (13 atoms, 160 k-points, spin-polarised): 29 s on 16 vCPUs (Intel Xeon)."]}}